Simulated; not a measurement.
{"formula": "SnGe2Cl6", "space_group": "C2/c", "property": "relaxed structure and formation energy", "method": {"name": "r²SCAN+rVV10", "program": "dft", "known_error": "On crystals of molecules or chains in our tests, it missed measured formation enthalpies by 0.07 eV per atom and volumes by 3% on average. Its competing phases and elements may have used any of our builds. Put on one zero, their energies agreed within 0.13 meV per atom in nine of ten, but about one magnetic run in fifty ended in another state."}, "notes": ["The values with spin–orbit coupling rest on a further run, with no atom moved. All the others leave it out.", "The hull is built from a list of measured and predicted phases of these elements, in the same method. Most of those were relaxed by a learned potential and then loosely by DFT, which in a few left the potential's cell as it was.", "A label such as Cl1 counts that element's sites, in the structure's order.", "The formation energy is relative to grey Sn, diamond Ge and Cl₂ molecules.", "Our list of phases has no other structure of this formula, so none was compared.", "The gap of a halide in r²SCAN+rVV10 is typically 25 to 35% too narrow, by our tests."], "caution": "Some of these results are doubtful; see the notes after them.", "structure": {"cell": {"a": 15.863, "b": 9.891, "c": 6.489, "beta": 104.07}, "sites": [["Sn", "4e", 0, 0.1256, 0.25], ["Ge", "8f", 0.2125, 0.4514, 0.0183], ["Cl", "8f", 0.0954, 0.0671, 0.6605], ["Cl", "8f", 0.1057, 0.4269, 0.6815], ["Cl", "8f", 0.1845, 0.2567, 0.1806]], "relaxed_in": "r²SCAN+rVV10", "before_relaxation": {"source": "a calculated one from the Alexandria database", "space_group": "C2/c", "cell": {"a": 16.629, "b": 11.29, "c": 6.983, "beta": 91.76}, "sites": [["Sn", "4e", 0, 0.0994, 0.25], ["Ge", "8f", 0.2409, 0.4146, 0.0905], ["Cl", "8f", 0.0894, 0.065, 0.6015], ["Cl", "8f", 0.1503, 0.4684, 0.8338], ["Cl", "8f", 0.1732, 0.238, 0.1661]]}}, "values": {"formation_energy_eV_per_atom": -1.008, "energy_above_hull_meV_per_atom": 40, "cohesive_energy_eV_per_atom": 3.17, "band_gap_eV": 3.08, "gap_is_direct": false, "least_direct_gap_eV": 3.13, "density_g_per_cm3": 3.21, "volume_Å3_per_atom": 27.43, "magnetic_order": "none", "formation_energy_with_spin_orbit_eV_per_atom": -1.004, "band_gap_with_spin_orbit_eV": 3.07, "least_direct_gap_with_spin_orbit_eV": 3.12, "dimensions_of_bonding": 1, "is_polar": false, "nearest_neighbours_Å": {"Ge–Cl": 2.29, "Sn–Cl": 2.59}, "neighbours": {"Sn": "4 Cl (2 at 2.59 and 2 at 2.79 Å) [SnCl₄, all to one side, with angles of 81, 85 and 156°; 2 more Cl at 3.33 Å]", "Ge": "4 Cl (3 at 2.29 to 2.51 and 1 at 3.10 Å) [GeCl₃ trigonal pyramid; 1 more Cl at 3.25 Å]", "Cl1": "2 Sn at 2.59 and 2.79 Å (99° apart)", "Cl2": "2 Ge at 2.43 and 2.51 Å (86° apart)", "Cl3": "2 Ge at 2.29 and 3.10 Å (101° apart)"}, "shortest_distances_of_other_pairs_Å": {"Ge–Ge": 3.38}, "lowest_mixture_of_other_formulas": [{"formula": "GeCl4", "space_group": "P2_1/c", "share_of_atoms": 0.556, "formation_energy_eV_per_atom": -1.155, "structure_is_from": "the Materials Project"}, {"formula": "SnCl2", "space_group": "Pnma", "share_of_atoms": 0.333, "formation_energy_eV_per_atom": -1.218, "structure_is_from": "the Materials Project"}, {"formula": "Ge", "share_of_atoms": 0.111}], "energy_above_that_mixture_meV_per_atom": 40}, "notes_on_the_results": {"notes": ["DFT reaches this structure both by itself and after a learned potential has taken the relaxation's first steps. No distortion of lower symmetry was looked for, except any that an order of spins or orbitals brings, so the crystal may be unstable against one.", "The crystal's relaxation moved far from the starting structure.", "Through its 4 Cl, Sn shares edges with 2 Sn. Through its 4 Cl, Ge shares an edge with 1 Ge, and corners with 2 Ge (Ge–Cl–Ge 86°).", "The strongest bonds, judged by their lengths, form chains, and the shortest contact between those is Ge–Cl at 3.10 Å.", "No moments survive from a start with parallel spins.", "The band gap is indirect, from the zone-boundary point k = (1, 0, 0) to a point near k = (0.22, 0, 0.11). The least direct gap lies at the zone-boundary point k = (1, 0, 0). Here k is in the reciprocal axes of the conventional cell."]}, "run_times": {"relaxation_and_ground_state": ["The learned potential PET-MAD, first guess at the structure, which DFT may not use (18 atoms): 11 s on 4 vCPUs (AMD EPYC).", "r²SCAN+rVV10 single point, 2 runs (18 atoms, 18 k-points, spin-polarised): 8 to 11 s each on 16 vCPUs (Intel Xeon).", "r²SCAN+rVV10 single point (18 atoms, 12 k-points): 17 s on 4 vCPUs (Intel Xeon).", "r²SCAN+rVV10 relaxation, 5 runs (18 atoms): from 7 s (12 k-points, 2 steps) to 43 s (18 k-points, 14 steps) on 16 vCPUs (Intel Xeon), summing to 92 s.", "r²SCAN+rVV10 single point with band energies, 3 runs (18 atoms, 24 k-points): from 12 s (bands at 23 k-points) to 26 s (bands at 76 k-points) on 16 vCPUs (Intel Xeon), summing to 56 s.", "r²SCAN+rVV10+SOC single point with band energies (18 atoms, 12 k-points, bands at 13 k-points): 22 s on 16 vCPUs (Intel Xeon).", "Together these used 52 vCPU-minutes."]}}